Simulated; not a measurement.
{"formula": "Ni2Sc2O7", "space_group": "Fd-3m", "property": "self-trapping of a carrier as a small polaron", "of": {"carrier": "electron"}, "method": {"name": "r²SCAN supercell at one k-point, searched from several distortions in PBEsol, with the carrier's self-interaction avoided by taking its energy from an orbital of the distorted, neutral cell and its forces from a run with a twentieth of it", "program": "VASP 6.6.1, with our DFT code for the permittivities", "known_error": "In 34 cases in oxides and halides, of which only three were free holes, it agreed with measurement on whether a carrier traps itself."}, "notes": ["A starting distortion around a single atom was calculated for Ni, and for no other element. The ions of Ni are kept low-spin, and the method hasn't been tested on them."], "structure": {"origin_choice": 2, "cell": {"a": 9.449}, "sites": [["Ni", "16c", 0, 0, 0], ["Sc", "16d", 0.5, 0.5, 0.5], ["O", "8b", 0.375, 0.375, 0.375], ["O", "48f", 0.335, 0.125, 0.125]], "relaxed_in": "r²SCAN", "starting_structure": "a guess, made by putting other elements into another crystal's structure, and relaxing or resizing it with learned potentials"}, "values": {"trapping_energy_eV": 0.0}, "ground_state": {"method": "r²SCAN", "program": "our DFT code", "energy_above_hull_meV_per_atom": 0, "magnetic_order": "none"}, "notes_on_the_results": {"notes": ["The supercell has 88 atoms, and its images lie 9.4 Å apart. In that cell, at one mean-value k-point, away from Γ, VASP relaxed two starting distortions with PBEsol, in which none bound the electron, and then the likeliest of them with r²SCAN. In r²SCAN, at that k-point, the undistorted cell's lowest empty orbital is 62% on Ni, 32% on O and 7% on Sc, counting only what lies within spheres about the atoms, which would miss much of it if it is s-like.", "No self-trapped electron was found. From the likeliest starting structure it spread too far to count as localised in both functionals, even when the forces that it exerts on the atoms were artificially increased. So the trapping energy is given as 0. A large polaron, wider than the cell, isn't ruled out.", "The remaining notes are on the crystal's structure and ground state.", "At its size, the gap in r²SCAN is typically 20 to 40% too narrow, by our tests, and can be under half the real one."]}, "run_times": {"this_property": ["Our DFT code, r²SCAN single point (22 atoms, 4×4×4 k-mesh): 8 s on 4 vCPUs (Intel Xeon).", "Our DFT code, r²SCAN DFPT Γ-point phonons, permittivity and Born charges with their ground state (22 atoms, 5×5×5 k-mesh, further k-points of its own for the field's response): 97 s on 16 vCPUs (Intel Xeon).", "pydefect, finite-size charge corrections: 3 s on 4 vCPUs (AMD EPYC)."]}}